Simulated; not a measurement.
{"formula": "Ca4FeN4", "space_group": "Ibca", "property": "relaxed structure and formation energy", "method": {"name": "r²SCAN", "program": "dft", "known_error": "On compounds other than oxides and halides in our tests, it missed measured formation enthalpies by 0.06 eV per atom and volumes by 1.6% on average. Its competing phases and elements may have used any of our builds. Put on one zero, their energies agreed within 0.13 meV per atom in nine of ten, but about one magnetic run in fifty ended in another state."}, "notes": ["A learned potential took the relaxation's first steps, and DFT finished it. No distortion of lower symmetry was looked for, except any that an order of spins or orbitals brings, so the crystal may be unstable against one.", "The hull is built from a list of measured and predicted phases of these elements, in the same method. Most of those were relaxed by a learned potential and then loosely by DFT, which in a few left the potential's cell as it was.", "In our tests the cohesive energies of 22 transition metals missed by 0.4 eV per atom on average, and a compound carries its elements' errors in proportion.", "A label such as Ca1 counts that element's sites, in the structure's order.", "The formation energy is relative to fcc Ca, ferromagnetic bcc Fe and N₂ molecules.", "Our list of phases has no other structure of this formula, so none was compared.", "r²SCAN can choose the wrong magnetic order, or give one to a crystal that really has none."], "caution": "Some of these results are doubtful; see the notes after them.", "values": {"formation_energy_eV_per_atom": -0.916, "energy_above_hull_meV_per_atom": 0, "cohesive_energy_eV_per_atom": 4.49, "band_gap_eV": 1.09, "gap_is_direct": false, "least_direct_gap_eV": 1.16, "density_g_per_cm3": 3.43, "volume_Å3_per_atom": 14.63, "magnetic_order": "antiferromagnetic", "kind_of_order_is_decided_in_this_method": true, "net_moment_μB_per_formula_unit": 0.0, "dimensions_of_bonding": 3, "is_polar": false, "nearest_neighbours_Å": {"Fe–N": 1.7, "Ca–N": 2.42}, "neighbours": {"Ca1": "6 N (2 at 2.42, 2 at 2.44 and 2 at 2.78 Å)", "Ca2": "6 N at 2.44 to 2.64 Å [CaN₆ octahedron, angles 87 to 93°]", "Ca3": "6 N at 2.47 to 2.77 Å", "Fe": "3 N (2 at 1.70 and 1 at 1.72 Å) [FeN₃ trigonal plane]", "N1": "7 Ca at 2.44 to 2.77 Å", "N2": "1 Fe at 1.72 Å and 5 Ca (2 at 2.42, 2 at 2.44 and 1 at 2.48 Å)", "N3": "1 Fe at 1.70 Å and 6 Ca at 2.51 to 2.78 Å"}, "shortest_distances_of_other_pairs_Å": {"Ca–Ca": 2.89, "Ca–Fe": 2.98}, "lowest_mixture_of_other_formulas": [{"formula": "Ca3FeN3", "space_group": "Cmcm", "share_of_atoms": 0.583, "formation_energy_eV_per_atom": -0.931, "structure_is_by_analogy": true}, {"formula": "Ca6FeN5", "space_group": "P6_3/mcm", "share_of_atoms": 0.333, "formation_energy_eV_per_atom": -0.953, "structure_is_from": "the Materials Project"}, {"formula": "CaN2", "space_group": "I4/mmm", "share_of_atoms": 0.083, "formation_energy_eV_per_atom": -0.648, "structure_is_from": "the Materials Project"}], "energy_above_that_mixture_meV_per_atom": -1}, "structure": {"cell": {"a": 6.826, "b": 6.938, "c": 22.241}, "sites": [["Ca", "8d", 0.25, 0.0021, 0], ["Ca", "8e", 0, 0.25, 0.1107], ["Ca", "16f", 0.1711, 0.1022, 0.3067], ["Fe", "8e", 0, 0.25, 0.4217], ["N", "8e", 0, 0.25, 0.2205], ["N", "8e", 0, 0.25, 0.4992], ["N", "16f", 0.1501, 0.1, 0.8826]], "relaxed_in": "r²SCAN", "before_relaxation": {"source": "a calculated one from the Open Quantum Materials Database", "space_group": "Ibca", "cell": {"a": 6.823, "b": 6.909, "c": 22.291}, "sites": [["Ca", "8d", 0.25, 0.0015, 0], ["Ca", "8e", 0, 0.25, 0.1102], ["Ca", "16f", 0.1707, 0.1018, 0.3069], ["Fe", "8e", 0, 0.25, 0.4217], ["N", "8e", 0, 0.25, 0.2204], ["N", "8e", 0, 0.25, 0.4997], ["N", "16f", 0.1517, 0.0987, 0.8822]]}}, "notes_on_the_results": {"notes": ["Through its 6 N, Ca1 shares edges with 8 Ca and 2 Fe, and corners with 10 Ca (Ca–N–Ca 112 to 179°) and 2 Fe. Through its 6 N, Ca2 shares faces with 4 Ca, edges with 4 Ca, and corners with 10 Ca (Ca–N–Ca 136 to 141°) and 5 Fe. Through its 6 N, Ca3 shares faces with 3 Ca, edges with 6 Ca and 1 Fe, and corners with 12 Ca (Ca–N–Ca 112 to 155°) and 1 Fe. Through its 3 N, Fe shares edges with 4 Ca, and corners with 9 Ca.", "The band gap is indirect, from the zone-boundary point k = (0, 0, 1) to the zone-boundary point k = (0.5, 0, 0.5). The least direct gap lies at the zone-boundary point k = (0, 0, 1). Here k is in the reciprocal axes of the conventional cell.", "Without a U, the gap in r²SCAN of a compound with moments on an open d shell can be several times too narrow."]}, "run_times": {"relaxation_and_ground_state": ["The learned potential PET-OMat, first guess at the structure, which DFT may not use (36 atoms): 9 s on 4 vCPUs (AMD EPYC).", "r²SCAN single point, 17 runs (spin-polarised): from 12 s (36 atoms, 24 k-points, light settings) to 45 s (36 atoms, 72 k-points) on 16 vCPUs (AMD EPYC), summing to 6.4 min.", "r²SCAN single point (36 atoms, 24 k-points, light settings): 17 s on 4 vCPUs (AMD EPYC).", "r²SCAN relaxation (36 atoms, 24 k-points, spin-polarised, 5 steps): 22 s on 16 vCPUs (AMD EPYC).", "r²SCAN single point with band energies, 2 runs (36 atoms, 72 k-points, spin-polarised): 53 s (bands at 16 k-points) and 78 s (bands at 68 k-points) on 16 vCPUs (AMD EPYC).", "Together these used 2.4 vCPU-hours."]}}